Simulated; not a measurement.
{"formula": "Ta3WMo4", "space_group": "P4/mmm", "property": "optical response and colour of a metal", "method": {"name": "r²SCAN", "program": "dft", "known_error": "In our tests on 21 metals, its reflectance near 633 nm missed the measured one by 4 percentage points in the median, but by 19 to 28 in copper, TiN and AuAl₂, and in an earlier test by 38 in VN."}, "notes": ["The spectrum is that of independent particles, without local fields or spin–orbit coupling. The free electrons' damping isn't calculated, but taken as 0.1 eV. The transitions between bands are smeared by 0.1 eV, and their lifetimes, which would smooth peaks and dips, are left out.", "A reflectance is a flat surface's at normal incidence, and the colour is that of its mirror reflection in daylight. They and ε are means over polarisations. The film is free-standing and has that mean ε, and the sunlight is AM1.5G. The sphere is far smaller than the wavelength, and a value for a range is a mean over photon energy.", "The lowest plasmon is taken as the first energy at which ε₁ rises through zero with an ε₂ under 2, or under 5 if that zero is sharp. The strongest peak of energy loss can lie far higher. Over 8 eV ε₁ often grazes zero, so the plasmon can be many eV wide, and another zero could have counted. Its energy hasn't been tested against measurement."], "structure": {"cell": {"a": 3.2, "c": 12.82}, "sites": [["Ta", "1a", 0, 0, 0], ["Ta", "2g", 0, 0, 0.2512], ["W", "1b", 0, 0, 0.5], ["Mo", "2h", 0.5, 0.5, 0.1265], ["Mo", "2h", 0.5, 0.5, 0.379]], "relaxed_in": "r²SCAN", "starting_structure": "a calculated one from the Alexandria database"}, "values": {"unscreened_plasma_energy_of_free_electrons_eV": 7.28, "least_unscreened_plasma_energy_over_polarisations_eV": 6.71, "polarisation_of_plasmon_and_onset": "across c", "lowest_plasmon_eV": 15.17, "interband_onset_eV": null, "reflectance_percent": {"450 nm": 52, "550 nm": 51, "633 nm": 56, "650 nm": 58}, "permittivity_at_633_nm": {"ε1": -3.2, "ε2": 19}, "interband_ε2": {"0.5 eV": 42, "0.75 eV": 31, "1 eV": 29, "1.25 eV": 32, "1.5 eV": 28, "2 eV": 18, "3 eV": 19, "5 eV": 18}, "plasmonic_quality_−ε1/ε2_at_633_nm": 0.17, "colour_CIELAB": {"L*": 77, "a*": 3, "b*": 0, "C*": 3}, "sunlight_absorbed_by_an_opaque_piece_percent": 35, "daylight_through_a_10_nm_film_percent": 23, "width_of_hyperbolic_range_eV": 0.0, "absorption_of_a_small_sphere_in_water_um2_per_um3": {"400 to 700 nm": 12, "700 to 1350 nm": 4.2}, "mean_interband_ε2_from_800_to_2500_nm": 31}, "ground_state": {"method": "r²SCAN", "program": "dft", "energy_above_hull_meV_per_atom": 14, "magnetic_order": "none"}, "notes_on_the_results": {"notes": ["The free electrons' plasma energy is 7.28 eV (7.5 across c and 6.7 along c). The plasmon is given for light polarised across c, where the crystal conducts best. That polarisation's ε₁ first rises through zero at 2.12 eV, but with an ε₂ of 19 that is too damped to count as a plasmon. The lowest zero that is sharp, or has little loss, is the plasmon at 15.17 eV.", "Up to 8 eV, the mean ε₂ of the transitions between bands has a local peak of 23 at 4.4 eV. For light polarised across c, the ε₂ of the transitions between bands is already over 1 at 0.3 eV, the lowest energy that is looked at, so no onset is given. A clear window, in which it stays under 1 just above the plasmon, is looked for only where the plasmon lies under 5 eV.", "The absorption of a small sphere of it in water has no strong, clear peak between 0.5 and 5 eV, but rises to 29 μm² per μm³ by 5 eV. The sphere's plasmon needs ε₁ near −3.5 and a small ε₂."]}, "run_times": {"this_property": ["r²SCAN single point with independent-particle optics (8 atoms, 484 k-points, 242-point k-mesh for the optics, 136 bands, k·p interpolation between the k-points): 93 s on 4 vCPUs (AMD EPYC)."]}}